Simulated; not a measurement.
{"formula": "AgSO4·H2O", "space_group": "P-1", "property": "effective masses", "method": {"name": "r²SCAN without spin–orbit coupling or phonons, as the bare bands' conductivity masses, averaged over each edge's carriers at 300 K", "program": "The DFT code and BoltzTraP2 26.3.1", "known_error": "We have no test on magnets or on bands as narrow as its electrons' and holes', whose masses depend strongly on the functional, and whose real carriers often hop as small polarons."}, "notes": ["A carrier's mass is the harmonic mean over directions.", "The distance to the next band is the least at one k-point, among the states within 0.1 eV of the edge.", "The moments are held in their order, which a real crystal may have lost at 300 K. Another order, even of nearly the same energy, can halve or double a heavy mass.", "The remaining notes are on the crystal's structure and ground state.", "r²SCAN can choose the wrong magnetic order, or give one to a crystal that really has none."], "caution": "Some of these results are doubtful; see the notes after them.", "values": {"electron_mass_mₑ": 27, "electron_masses_by_direction_mₑ": {"at 28° from a": 15, "at 29° from the normal to the ac plane": 43, "at 44° from b": 48}, "electron_mass_within_layers_mₑ": 23, "electron_density_of_states_mass_mₑ": 11, "effective_density_of_conduction_states_at_300_K_per_cm3": 9.2e+20, "distance_to_the_next_conduction_band_of_its_spin_eV": 0.1, "hole_mass_mₑ": 15, "hole_masses_by_direction_mₑ": {"at 6° from c": 9.5, "at 28° from the normal to the bc plane": 17, "at 32° from b": 28}, "hole_mass_within_layers_mₑ": 13, "hole_density_of_states_mass_mₑ": 12, "effective_density_of_valence_states_at_300_K_per_cm3": 1.1e+21, "distance_to_the_next_valence_band_of_its_spin_eV": 0.01}, "structure": {"cell": {"a": 5.141, "b": 5.402, "c": 7.912, "alpha": 106.43, "beta": 105.08, "gamma": 92.77}, "sites": [["Ag", "1a", 0, 0, 0], ["Ag", "1f", 0.5, 0, 0.5], ["H", "2i", 0.0048, 0.2592, 0.6795], ["H", "2i", 0.2035, 0.6201, 0.2207], ["S", "2i", 0.3826, 0.6801, 0.7664], ["O", "2i", 0.1455, 0.7886, 0.275], ["O", "2i", 0.2695, 0.4261, 0.631], ["O", "2i", 0.2762, 0.7226, 0.9282], ["O", "2i", 0.3149, 0.3171, 0.1724], ["O", "2i", 0.3177, 0.8994, 0.6904]], "relaxed_in": "r²SCAN", "starting_structure": "a calculated one from the Open Quantum Materials Database"}, "ground_state": {"method": "r²SCAN", "program": "dft", "energy_above_hull_meV_per_atom": 0, "magnetic_order": "antiferromagnetic"}, "notes_on_the_results": {"notes": ["The gap of these bands, 0.82 eV, is well under HSE06's, 2.16, so their edges may be other states than the real ones, or have other shapes.", "The magnetic cell is twice as large as the crystal's primitive cell. That folds the bands, so the next band can be the same one, brought from another wavevector.", "The remaining notes are on the crystal's structure and ground state.", "Without a U, the gap in r²SCAN of a compound with moments on an open d shell can be several times too narrow."]}, "run_times": {"this_property": ["r²SCAN single point with band energies, 4 runs (36 atoms, 120 k-points, spin-polarised): from 40 s (bands at 71 k-points) to 94 s (bands at 299 k-points) on 16 vCPUs (AMD EPYC), summing to 5.1 min.", "BoltzTraP2, band interpolation and Boltzmann transport (36 atoms, 10 bands, 334 irreducible k-points): 4 s on 4 vCPUs (AMD EPYC).", "Together these used 81 vCPU-minutes."]}}